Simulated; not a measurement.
{"material": "P-62m Yb₃Si₅(10-10) on I4/mmm Pt₂Si(101)", "family": "joints between two conductors", "design": {"substrate": "Pt2Si", "film": "Yb3Si5", "fit": 1}, "method": "One abrupt interface between two stoichiometric slabs in vacuum, at 0 K, with the film strained to the substrate. Indices are on the axes of each space group's standard setting. Each crystal was relaxed beforehand in r²SCAN+rVV10 in VASP. The learned potential PET-MAD ranked its faces and endings, and with D3 chose the arrangement, and but for magnetic metals and some other magnets set the film's thinning and inner displacements and each slab's far face, which DFT holds as they are. r²SCAN+rVV10 in our DFT code (PAW, 480 eV, dipole correction) relaxed up to 6 Å on each side of the interface, and the same atoms of each slab alone, for up to three pairs of endings. The values are those of the pair with the highest work of separation less the cost of its two cuts, which is the potential's less what the bare slabs gain in DFT.", "check_against_measurements": {"summary": "The works were compared with published values for 30 pairs. The 6 pairs of solid elements, whose values rest on estimated surface energies, were 0.27 J/m² off (root mean square), but the 24 of a metal on a carbide, nitride or boride, mostly measured as liquid drops and then raised by 28% (the median by which the solid metals' calculated surface energies exceed their liquids' measured surface tensions), were 1.3 J/m² too high on average, and their differences hardly beat predicting none (1.15 against 1.26 J/m²). The work functions of 41 faces, nearly all of elements, were 0.31 eV off, and 0.11 eV too low on average. Works between other compounds, and the distance, are unchecked. About a fifth of the library was added after this comparison: most of its magnets, ordered alloys and semimetals, every crystal of over 24 atoms, and those with Pr, Nd or a noble gas.", "properties": {"work of separation": {"bar": "missed, with an error in a change of 1.18 J/m², against a bar of 0.45 and 1.44 for predicting no change", "least_change_taken_as_resolved": "1.45 J/m²"}, "contact potential": {"bar": "missed, with an error in a change of 0.41 eV, against a bar of 0.30 and 0.82 for predicting no change", "least_change_taken_as_resolved": "0.45 eV"}}}, "warnings": ["Nothing tests how far the two crystals would react in time, or whether this interface could be grown. Other faces, endings or oxygen contents can give very different values."], "substrate": {"formula": "Pt2Si", "space_group": "I4/mmm", "lattice_lengths_A": [3.938, 3.938, 5.954], "face": "(101)", "cells_in_the_ending": 1, "outer_planes_before_relaxing": "Pt, Si at 0.8 Å, Pt at 1.6 Å", "on_the_relaxed_bare_face": "each element's outermost atom lies at a depth of 0.0 Å for Pt and 0.5 Å for Si", "bare_work_function_eV": 5.05}, "film": {"formula": "Yb3Si5", "space_group": "P-62m", "lattice_lengths_A": [6.852, 6.852, 4.198], "face": "(10-10)", "cells_in_the_ending": 1, "outer_planes_before_relaxing": "YbSi₂, YbSi₂ at 2.1 Å", "on_the_relaxed_bare_face": "each element's outermost atom lies at a depth of 0.0 Å for Si and 0.1 Å for Yb", "note": "The lattice lengths are the unstrained crystal's, and the bare levels the strained film's.", "bare_work_function_eV": 4.15}, "fit": "1 cell of Yb₃Si₅(10-10) on 2 of Pt₂Si(101), with [0001] along [11-1], in 28.1 Å² and 40 atoms; the film is strained by +1.6% and −3.8% in the plane and +1.0% along its normal", "values": {"work_of_separation_J_per_m2": 2.9, "shortest_distance_across_A": 2.33, "contact_potential_eV": -0.89}, "standard_errors": {"work_of_separation_J_per_m2": 0.05, "contact_potential_eV": 0.34, "shortest_distance_across_A": 0.02}, "definitions": {"work_of_separation_J_per_m2": "The energy to part the interface into two relaxed slabs, with the film still strained.", "shortest_distance_across_A": "The shortest distance between an atom of the substrate and one of the film.", "contact_potential_eV": "The film's work function less the substrate's, on the bare faces that join.", "standard_errors": "Rough allowances for tied endings, a field in a slab, charge in r²SCAN's bands or a semimetal's gap on the k-mesh. They aren't statistical, and leave out the method's own error."}, "search": ["the learned potential PET-MAD, with D3's dispersion, relaxed 32 placings of 2 pairs of endings, and has a work of separation of 2.92 J/m² for this one", "Pt₂Si ends, before relaxing and in one cell of its face, in Pt, Si at 0.8 Å, Pt at 1.6 Å", "Yb₃Si₅ ends, before relaxing and in one cell of its face, in YbSi₂, YbSi₂ at 2.1 Å", "the potential has no spin, and was given Ca in place of Yb"], "other_endings": ["in the same DFT with Yb₃Si₅ ending in YbSi, YbSi₂ at 2.0 Å, which ranks 0.07 J/m² behind: contact potential −1.56 eV and work of separation 2.79 J/m², with a bare work function of 3.48 eV for Yb₃Si₅ and Si–Pt nearest across (its joined cell's furthest atom, of Pt, moved 1.28 Å; less sure, for a rearranged joined cell)", "another pair of endings ties with the first, in this ranking or in the potential's alone, so its values could have come first"], "bonding": "shortest distance across 2.33 Å (Si–Pt, the film's atom first); contacts within 1.17 times their covalent radii and 0.7 Å of both atoms' shortest: Si–Pt 10.7 per nm² at 2.33–2.53 Å, Yb–Pt 7.1 per nm² at 2.95–3.56 Å", "structure": {"cell_A": [[-1.969, 3.569, 0.0], [-5.907, -3.569, 0.0], [0.0, 0.0, 38.4]], "symbols": "Pt Si Pt Pt Si Pt Pt Si Pt Pt Si Pt Pt Si Pt Pt Si Pt Pt Si Pt Pt Si Pt Yb Si Si Si Yb Yb Si Si Yb Si Si Si Yb Yb Si Si", "substrate_atoms": 24, "positions_from_the_learned_potential_A": [[-1.97, 1.59, 7.61], [-5.91, -3.19, 8.09], [-5.91, -0.78, 9.05], [-5.91, -3.15, 10.62], [-5.91, -0.8, 11.46], [-1.97, 1.55, 12.26], [-5.91, -0.93, 13.9], [-1.97, 1.43, 14.71], [-5.91, -3.37, 15.54], [-1.98, 1.39, 17.15], [-3.91, 0.2, 18.02], [-5.89, -0.97, 18.66], [-3.94, -1.98, 7.61], [-3.94, 0.38, 8.09], [-1.97, -0.78, 9.05], [-3.94, 0.42, 10.62], [-1.97, -0.8, 11.46], [-3.94, -2.02, 12.26], [-1.97, -0.93, 13.9], [-3.93, -2.14, 14.71], [-3.93, 0.2, 15.53], [-3.9, -2.16, 17.14], [-5.89, -3.33, 18.02], [-1.9, -0.96, 18.87], [-0.78, -0.32, 30.64], [-3.65, 0.4, 30.79], [-6.73, -1.51, 28.69], [-2.83, 0.86, 28.7], [-3.78, -2.08, 28.82], [-0.82, -0.3, 26.61], [-5.7, -0.88, 26.67], [-3.72, 0.32, 26.61], [-3.67, -2.05, 24.63], [-6.76, -1.52, 24.67], [-3.75, 0.31, 22.55], [-5.73, -0.9, 22.69], [-0.89, -0.33, 22.7], [-3.88, -2.17, 20.64], [-2.83, 0.82, 20.4], [-6.79, -1.49, 20.74]], "relaxed_positions_A": [[-1.97, 1.59, 7.61], [-5.91, -3.19, 8.09], [-5.91, -0.78, 9.05], [-5.91, -3.15, 10.62], [-5.91, -0.8, 11.46], [-1.97, 1.55, 12.26], [-5.91, -0.93, 13.9], [-1.96, 1.42, 14.72], [-5.9, -3.38, 15.55], [-1.98, 1.35, 17.17], [-3.88, 0.16, 18.03], [-5.87, -1.0, 18.65], [-3.94, -1.98, 7.61], [-3.94, 0.38, 8.09], [-1.97, -0.78, 9.05], [-3.94, 0.42, 10.62], [-1.97, -0.8, 11.46], [-3.94, -2.02, 12.26], [-1.97, -0.93, 13.9], [-3.94, -2.16, 14.71], [-3.93, 0.19, 15.53], [-3.87, -2.18, 17.16], [-5.89, -3.37, 18.01], [-1.88, -1.01, 18.98], [-0.88, -0.38, 30.5], [-3.75, 0.33, 30.66], [-6.83, -1.58, 28.55], [-2.92, 0.79, 28.57], [-3.88, -2.15, 28.68], [-0.92, -0.36, 26.47], [-5.8, -0.94, 26.54], [-3.82, 0.25, 26.47], [-3.84, -2.16, 24.59], [-6.92, -1.61, 24.58], [-3.76, 0.29, 22.63], [-5.76, -0.94, 22.68], [-0.87, -0.33, 22.54], [-3.93, -2.23, 20.71], [-2.88, 0.75, 20.47], [-6.8, -1.53, 20.72]], "largest_force_eV_per_A": 0.045}, "run_times": ["structure search with the learned potential PET-MAD and D3 (40 atoms): 113 s on 16 vCPUs (AMD EPYC).", "r²SCAN+rVV10 relaxation of a slab in our DFT code, 4 runs (16 to 40 atoms): 126 to 759 s each on 16 vCPUs (Intel Xeon).", "r²SCAN+rVV10 single point of a slab in our DFT code, 4 runs (16 to 40 atoms): 51 to 362 s each on 16 vCPUs (Intel Xeon).", "r²SCAN+rVV10 relaxation of a slab in our DFT code (24 atoms): 31 s on 16 vCPUs (Intel Xeon).", "r²SCAN+rVV10 single point of a slab in our DFT code (24 atoms): 41 s on 16 vCPUs (Intel Xeon)."]}